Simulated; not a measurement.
{"title": "On bare anatase TiO₂(101), WCl₆ converts the oxide: one Ti atom leaves with Cl ligands, and the rest of the reagent stays", "sort": "conversion", "process": "A model of a step in thermal atomic layer etching. Materials and reagents are varied systematically, so this pair needn't be a known or workable etch.", "surface": "bare anatase TiO₂(101). The reacting atom is one of the top Ti atoms, chosen for its low coordination. It starts with 5 O as neighbours.", "notation": "Each energy is that of its equation's right side less the left, so it's negative where energy is released. What isn't in square brackets is a gas.", "series": [{"series": "On oxides, WCl₆ converts the oxide: a metal atom leaves with Cl ligands, and the rest of the reagent stays", "what_changes": "the surface", "here": "bare anatase TiO₂(101)"}, {"series": "On bare anatase TiO₂(101), a reagent converts the oxide: one Ti atom leaves with Cl ligands, and the rest of the reagent stays", "what_changes": "the reagent", "here": "WCl₆"}], "method": {"slab": "The slab was cut from the bulk crystal, with 4 corrugated layers, of which the lowest is held. Its back is bare and relaxed. For this record DFT relaxed all but the 48 held atoms of the slab's 192 (Ti₆₄O₁₂₈), in a periodic cell of 12.73 by 12.73 Å at 107° (1.55 nm²) that is 32.5 Å high.", "dft": "Plane-wave PAW DFT in our DFT code, with a cutoff of 570 eV (around which the plane waves fade out), the Γ point alone, Gaussian smearing of 0.02 eV and a dipole correction. Each gas is one molecule in a box, at the same cutoff. Structures were converged on r²SCAN+rVV10's own forces, to 0.03 eV/Å unless a doubt says otherwise, by our optimiser, in which a learned potential only chooses the next point. Each energy is then a single point with a search for lower electronic states, magnetic ones included. The values in HSE06-D3(BJ), rev-vdW-DF2, RPBE and ωB97M-V are such single points on r²SCAN+rVV10's structures, and not those methods' own minima or saddles. RPBE has no dispersion term, so can put a state that dispersion binds, as it does a large adsorbed molecule, far too high.", "search": "Each changed surface was searched with the potential PET-MAD-S 1.6, learned from r²SCAN without spin, with D3(BJ) added, in 432 relaxations from random starts, short hot dynamics, ligands placed anew and hops of anions. Only forms in which every ligand is whole and bonded to some metal atom or the new centre, and no other metal atom has moved by over 1.6 Å, were counted. Those counts include a deeper search, from new starts and with more moves of anions, for the surface with 1 W in place of its Ti atom, and 2 Cl adsorbed. Molecules' shapes and spins were searched with the learned potential OrbMol-v2. DFT relaxed the lowest one or few of each, and its own lowest is given. A lower form may exist."}, "known_errors": ["This sort of step hasn't been checked against measurements on surfaces.", "A search with twice the effort and another seed led DFT to a form of one of the changed surfaces over 0.1 eV lower in 11 of 46 repeated cases (by up to 1.33 eV). Those repeats were made without any deeper search. On halides, slabs with 1.5 to 2.1 times the atoms changed 12 cases' energies by 0.076 eV on average (2.1% of their mean size), and by at most 0.22. VASP, on the same structures and where it found the same total moments, changed 26 cases' energies by 0.035 eV on average (1.3% of their mean size), and by at most 0.18. A finer k-mesh changed 24 cases' energies by 0.007 eV on average (0.2% of their mean size), and by at most 0.08.", "With two or more ligands on the atom, one search alone can miss a far lower form. ", "Molecules and crystals passed our check of the changes between like cases, against measured or tabulated enthalpies, which include the vibrations that these energies lack. r²SCAN+rVV10's mean errors, with their shares of the enthalpies' mean size, were 0.17 eV (5%) for 19 sublimations of halides, 0.10 eV (9%) for 13 gaseous dimers and adducts, 0.31 eV (33%) for 9 gas reactions that each exchange two to four F for Cl (half of it from InF₃ alone) and 0.33 eV (35%) for 4 reactions that form gaseous acetylacetonates. In the first two groups its values mostly lie above the enthalpies. On r²SCAN+rVV10's structures the four shares were 4, 8, 50 and 52% in HSE06-D3(BJ); 11, 10, 39 and 46% in rev-vdW-DF2; 43, 42, 41 and 53% in RPBE; 4, 5, 35 and 24% in ωB97M-V.", "Energies are electronic ones, extrapolated to no smearing, with no zero-point, thermal or entropy terms and no spin–orbit coupling. They hold for this slab and coverage, and the slab's size wasn't varied for this case.", "These are differences between minima. No barrier was calculated, nor any decomposition of the ligands, and each gas is the one written molecule, though some would condense or form larger ones.", "A conversion counts from the free reagent and the bare surface, so it includes the binding of all that stays. The merely adsorbed reagent may lie far lower, so a negative value doesn't show that the oxide is etched."], "values": [{"quantity": "energy of the conversion", "definition": "[the starting surface] + WCl₆ → [the surface with 1 W in place of its Ti atom, and 2 Cl adsorbed] + TiCl₄", "eV": {"r²SCAN+rVV10": -1.53, "HSE06-D3(BJ)": -1.52, "rev-vdW-DF2": -1.29, "RPBE": -1.09, "ωB97M-V": -1.72}, "agreement": "The 4 methods with dispersion agree on the sign, and span 0.43 eV, or 28% of r²SCAN+rVV10's value. RPBE, without dispersion, has the same sign as r²SCAN+rVV10."}], "states": {"about": "All of these are r²SCAN+rVV10's, unless a key names another method. An atom's number is its place in the cell, and a bonded neighbour is any atom within about 1.3 times the sum of the covalent radii. A slab's gap and edges are those of the whole thin slab at its k-points, surface states and underside included, so they aren't the material's own. Where a molecule has no bound empty level, its LUMO is a state of its box. The dipole is the whole cell's, and is positive where its positive end is on top. Numbers differ from state to state. Positions are those of the reacting atom, its ligands and their bonded neighbours, or of the atoms around a vacancy, with the vacuum along +z.", "each": [{"state": "the starting surface", "formula": "Ti₆₄O₁₂₈", "bonded_neighbours_Å": {"Ti181": "O149 1.77, O189 1.82, O173 1.97, O175 1.97, O164 2.03"}, "bonds_that_tie_it_to_the_surface_Å": {"Ti181": [1.77, 1.82, 1.97, 1.97, 2.03]}, "bader_charges_e": {"Ti181": 2.29}, "gap_eV": {"r²SCAN+rVV10": 2.84, "HSE06-D3(BJ)": 3.98}, "band_edges_from_the_vacuum_eV": {"r²SCAN+rVV10": {"highest_filled": -7.83, "lowest_empty": -4.99}, "HSE06-D3(BJ)": {"highest_filled": -8.55, "lowest_empty": -4.58}}, "dipole_e_Å": 0.01, "positions_Å": "O149 4.03 8.75 16.42; O164 6.37 7.03 17.39; O173 4.08 6.37 18.14; O175 6.32 9.41 18.14; Ti181 4.79 8.19 17.92; O189 3.51 9.14 18.80"}, {"state": "WCl₆", "formula": "WCl₆", "bonded_neighbours_Å": {"W1": "Cl2 2.29, Cl6 2.29, Cl4 2.29, Cl7 2.29, Cl5 2.29, Cl3 2.29"}, "bader_charges_e": {"W1": 2.55, "Cl7": -0.42}}, {"state": "the surface with 1 W in place of its Ti atom, and 2 Cl adsorbed", "formula": "Ti₆₃WO₁₂₈Cl₂", "other_starts_relaxed_by_dft_lie_higher_by_eV": [0.06, 0.47, 0.53], "bonded_neighbours_Å": {"W192": "O188 1.80, O149 1.90, O173 1.92, O175 1.93, O164 2.06, Cl194 2.32"}, "bonds_that_tie_it_to_the_surface_Å": {"W192": [1.8, 1.9, 1.92, 1.93, 2.06]}, "ligands'_bonds_to_metal_atoms_Å": ["Cl: Cl193–Ti183 2.23", "Cl: Cl194–W192 2.32"], "bader_charges_e": {"W192": 3.07, "Cl193": -0.54, "Cl194": -0.51, "sum over the ligands": -1.05}, "gap_eV": {"r²SCAN+rVV10": 2.48, "HSE06-D3(BJ)": 3.44}, "band_edges_from_the_vacuum_eV": {"r²SCAN+rVV10": {"highest_filled": -8.03, "lowest_empty": -5.55}, "HSE06-D3(BJ)": {"highest_filled": -8.62, "lowest_empty": -5.19}}, "dipole_e_Å": -0.45, "positions_Å": "O149 4.03 8.76 16.51; O164 6.26 7.11 17.37; O173 3.99 6.47 18.05; O175 6.20 9.47 18.06; Ti183 1.81 12.76 18.38; O188 3.38 9.22 18.83; W192 4.74 8.23 18.19; Cl193 2.49 12.19 20.43; Cl194 5.43 7.73 20.35"}, {"state": "TiCl₄", "formula": "TiCl₄", "bonded_neighbours_Å": {"Ti1": "Cl3 2.17, Cl4 2.17, Cl5 2.17, Cl2 2.17"}, "bader_charges_e": {"Ti1": 2.03, "Cl2": -0.51, "Cl3": -0.51, "Cl4": -0.51, "Cl5": -0.51}, "homo_lumo_gap_eV": {"r²SCAN+rVV10": 4.08, "HSE06-D3(BJ)": 5.12}, "positions_Å": "Ti1 8.07 8.01 7.99; Cl2 9.58 6.68 7.18; Cl3 6.42 6.84 8.79; Cl4 8.94 9.21 9.58; Cl5 7.33 9.32 6.42"}]}, "run_times": ["r²SCAN+rVV10 relaxation in our DFT code, with the learned potential PET-MAD choosing the steps, 5 runs (192 to 194 atoms): 102 to 304 s each on 16 vCPUs (AMD EPYC, Intel Xeon).", "r²SCAN+rVV10 single point in our DFT code, with a search for lower electronic states, 5 runs (192 to 194 atoms): 189 to 420 s each on 16 vCPUs (AMD EPYC, AMD EPYC 9755, Intel Xeon).", "search for low forms with the learned potential PET-MAD and D3(BJ), 4 runs (194 to 195 atoms): 3,326 to 7,698 s each on 16 vCPUs (AMD EPYC).", "search for low forms with the learned potential PET-MAD and D3(BJ) (192 atoms): 4,160 s on 32 vCPUs (AMD EPYC).", "rev-vdW-DF2 single point in our DFT code, with a search for lower electronic states, 2 runs (192 to 194 atoms): 201 to 221 s each on 16 vCPUs (AMD EPYC, Intel Xeon).", "RPBE single point in our DFT code, with a search for lower electronic states, 2 runs (192 to 194 atoms): 111 to 171 s each on 16 vCPUs (Intel Xeon).", "HSE06-D3(BJ) single point in our DFT code, with a search for lower electronic states (192 atoms): 30 s on one H200.", "ωB97M-V single point in our DFT code, with a search for lower electronic states (192 atoms): 55 s on one H200.", "search for a molecule's low forms with the learned potential OrbMol-v2, 2 runs (5 to 7 atoms): 16 to 17 s each on 8 vCPUs (AMD EPYC, Intel Xeon).", "r²SCAN+rVV10 relaxation of a molecule in our DFT code, with the learned potential OrbMol-v2 choosing the steps, 2 runs (5 to 7 atoms): 15 to 18 s each on 16 vCPUs (AMD EPYC).", "r²SCAN+rVV10 single point of a molecule in our DFT code, with a search for lower electronic states, 2 runs (5 to 7 atoms): 44 to 52 s each on 8 vCPUs (AMD EPYC).", "rev-vdW-DF2 single point of a molecule in our DFT code, with a search for lower electronic states, 2 runs (5 to 7 atoms): 26 to 27 s each on 8 vCPUs (AMD EPYC).", "RPBE single point of a molecule in our DFT code, with a search for lower electronic states, 2 runs (5 to 7 atoms): 11 to 12 s each on 8 vCPUs (AMD EPYC).", "HSE06-D3(BJ) single point of a molecule in our DFT code, with a search for lower electronic states (7 atoms): 8 s on one H200.", "ωB97M-V single point of a molecule in our DFT code, with a search for lower electronic states, 2 runs (5 to 7 atoms): 16 to 18 s each on one H200.", "HSE06-D3(BJ) single point in our DFT code, with a search for lower electronic states (194 atoms): 31 s on one H100.", "ωB97M-V single point in our DFT code, with a search for lower electronic states (194 atoms): 81 s on one H100.", "HSE06-D3(BJ) single point of a molecule in our DFT code, with a search for lower electronic states (5 atoms): 10 s on one H100."]}